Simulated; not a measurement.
{"formula": "Mg2CuAu3", "space_group": "Cmmm", "property": "Mössbauer parameters", "of": {"nucleus": "197Au"}, "method": {"name": "r²SCAN", "program": "dft", "known_error": "Those of linear gold(I) were 11 to 38% too small, and those of square-planar gold(III) up to 1.9 mm/s off, most of all where the measured one is near zero."}, "notes": ["Spin–orbit coupling is left out, which can move the gradients at and beside Au. In our tests it moved some heavy elements' by next to nothing, and Bi's in Bi₂Se₃ by over half.", "The line was fitted to shifts from −1.47 to +2.45 mm/s, so one outside that range may be further off."], "structure": {"cell": {"a": 4.529, "b": 13.603, "c": 6.381}, "sites": [["Mg", "2a", 0, 0, 0], ["Mg", "2d", 0, 0, 0.5], ["Mg", "4i", 0, 0.3349, 0], ["Cu", "4j", 0, 0.3397, 0.5], ["Au", "4l", 0, 0.5, 0.2529], ["Au", "8n", 0, 0.1729, 0.2652]], "relaxed_in": "r²SCAN", "starting_structure": "a calculated one from the Alexandria database"}, "values": {"sites": {"Au1": {"isomer_shift_mm_per_s": null, "quadrupole_splitting_mm_per_s": 0.92, "Vzz_1e21_V_per_m2": 8.68, "asymmetry": 0.1, "Vzz_axis": "along a"}, "Au2": {"isomer_shift_mm_per_s": null, "quadrupole_splitting_mm_per_s": 0.58, "Vzz_1e21_V_per_m2": 5.29, "asymmetry": 0.49, "Vzz_axis": "towards a neighbouring Mg"}}}, "ground_state": {"method": "r²SCAN", "program": "dft", "energy_above_hull_meV_per_atom": 19, "magnetic_order": "none"}, "notes_on_the_results": {"notes": ["The parameters are for atoms at rest. Velocities are for the γ ray of 77.3 keV. The splitting has the sign of eQVzz, for the ground level's tabulated quadrupole moment Q of +547 mb (Stone, IAEA, INDC(NDS)-0833, 2021). A site's number counts its element's sites in the structure's order.", "At Au1 the isomer shift comes out as +3.86 mm/s.", "At Au2 the isomer shift comes out as +3.15 mm/s.", "By Löwdin's projections in the DFT code, Au1's d orbitals hold 9.82 electrons, and dxy + dx²−y² − (dxz + dyz)/2 − dz² is 0.00, with z along the axis of Vzz; Au2's d orbitals hold 9.81 electrons, and dxy + dx²−y² − (dxz + dyz)/2 − dz² is 0.00, with z along the axis of Vzz. These counts move charge from anions to cations, so they compare only between sites with like neighbours, and to about 0.03 electron. A positive imbalance makes Vzz more positive, but uneven p orbitals, which aren't counted, often outweigh it.", "The isomer shift is against a source in Pt, from the density at the nucleus by a straight line that is fitted to the measured shifts of 12 sites. It misses those by nearly a fifth of their range, so the shift isn't given as a value."]}, "run_times": {"this_property": ["r²SCAN single point with electric field gradients (12 atoms, 960 k-points): 78 s on 4 vCPUs (Intel Xeon).", "r²SCAN single point with electric field gradients on a coarser k-mesh as a check (12 atoms, 432 k-points): 47 s on 4 vCPUs (Intel Xeon).", "r²SCAN single point (12 atoms, 432 k-points): 91 s on 4 vCPUs (Intel Xeon).", "Together these used 14 vCPU-minutes."]}}